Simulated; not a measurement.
{"formula": "CsPb(CO3)F", "space_group": "P-6m2", "property": "phonon spectrum", "method": {"name": "harmonic phonons by finite displacements in r²SCAN", "program": "Our DFT code for the forces and phonopy 4.13 for the interpolation, with our own scripts for the force constants and sums", "known_error": "In our tests of r²SCAN, 11 of 136 crystals with a measured structure had an imaginary mode, and in 7 crystals whose lowest mode was at 20i to 73i cm⁻¹, VASP's lay within 9 cm⁻¹ of it."}, "notes": ["The force constants are from frozen waves at 6 distinct wavevectors, on a superlattice that is at least 10 Å across.", "The LO–TO splitting is from Born charges and ε∞ found by perturbation theory in our DFT code with r²SCAN.", "The optical frequencies at Γ are without the shift of the longitudinal modes.", "The zone's boundary is listed only where a wave doubles the cell.", "The dispersion's lines are in the reciprocal axes of the conventional cell, and run from Γ up to the wave that doubles the primitive cell. A point with * is interpolated, which is least sure for the lowest branches, and can make a real mode imaginary. At ζ = 0 the longitudinal modes have their shift for that direction.", "A negative frequency is an imaginary one.", "The vibrations are calculated without spin–orbit coupling, which can shift them with such heavy atoms.", "The remaining notes are on the crystal's structure and ground state.", "The gap in r²SCAN is typically 20 to 30% too narrow, by our tests.", "With spin–orbit coupling a gap in r²SCAN is usually too narrow, so it needn't be nearer the real one than the gap without."], "caution": "Some of these results are doubtful; see the notes after them.", "structure": {"cell": {"a": 5.414, "c": 4.985}, "sites": [["Cs", "1a", 0, 0, 0], ["Pb", "1d", "1/3", "2/3", 0.5], ["C", "1f", "2/3", "1/3", 0.5], ["O", "3k", 0.8041, 0.1959, 0.5], ["F", "1c", "1/3", "2/3", 0]], "relaxed_in": "r²SCAN", "starting_structure": "a measured one from the Crystallography Open Database"}, "values": {"has_imaginary_modes": true, "most_imaginary_frequency_cm-1": -98, "most_imaginary_at": "Γ", "highest_frequency_cm-1": 1480, "optical_frequencies_at_gamma_cm-1": [-98, 50, 50, 75, 75, 81, 130, 130, 135, 136, 141, 141, 683, 683, 847, 1071, 1424, 1424], "highest_longitudinal_frequency_at_gamma_cm-1": 1480, "frequencies_at_zone_boundary_cm-1": {"M": [-93, -41, 44, 63, 66, 72, 80, 89, 126, 129, 145, 150, 153, 161, 212, 692, 709, 847, 1069, 1410, 1474], "L": [41, 44, 61, 68, 73, 103, 104, 115, 119, 137, 153, 160, 192, 198, 307, 692, 707, 850, 1069, 1410, 1440], "A": [45, 45, 51, 51, 64, 64, 87, 96, 129, 129, 135, 148, 148, 171, 324, 683, 683, 851, 1071, 1425, 1425]}, "dispersion_cm-1": {"(ζ, 0, 0)": {"ζ = 0": [-98, 0, 0, 0, 50, 72, 75, 81, 104, 130, 135, 136, 141, 141, 229, 683, 692, 847, 1071, 1424, 1480], "ζ = 1/8*": [-98, 5, 14, 35, 55, 73, 78, 81, 112, 129, 134, 135, 142, 144, 226, 685, 694, 847, 1071, 1422, 1479], "ζ = 1/4*": [-96, -18, 27, 56, 61, 78, 78, 83, 128, 130, 131, 142, 143, 147, 220, 688, 700, 847, 1070, 1417, 1477], "ζ = 3/8*": [-94, -34, 39, 62, 64, 75, 82, 86, 126, 129, 145, 147, 149, 155, 215, 691, 707, 847, 1069, 1412, 1475], "ζ = 1/2": [-93, -41, 44, 63, 66, 72, 80, 89, 126, 129, 145, 150, 153, 161, 212, 692, 709, 847, 1069, 1410, 1474]}, "(ζ, ζ, 0)": {"ζ = 0": [-98, 0, 0, 0, 50, 72, 75, 81, 104, 130, 135, 136, 141, 141, 229, 683, 692, 847, 1071, 1424, 1480], "ζ = 1/6*": [-95, 15, 32, 55, 72, 77, 78, 102, 121, 129, 131, 142, 144, 148, 218, 689, 702, 847, 1070, 1418, 1474], "ζ = 1/4*": [-93, 19, 45, 60, 71, 71, 86, 126, 129, 133, 140, 146, 146, 150, 204, 693, 707, 847, 1069, 1421, 1464], "ζ = 1/3*": [-92, 25, 53, 59, 66, 72, 87, 128, 136, 140, 142, 147, 150, 170, 177, 694, 709, 847, 1068, 1428, 1455], "ζ = 1/2": [-93, -41, 44, 63, 66, 72, 80, 89, 126, 129, 145, 150, 153, 161, 212, 692, 709, 847, 1069, 1410, 1474]}, "(0, 0, ζ)": {"ζ = 0": [0, 0, 0, 50, 50, 62, 75, 75, 101, 130, 130, 135, 141, 141, 285, 683, 683, 849, 1071, 1424, 1424], "ζ = 1/8*": [13, 13, 31, 52, 52, 73, 73, 81, 114, 130, 130, 135, 143, 143, 290, 683, 683, 849, 1071, 1424, 1424], "ζ = 1/4": [25, 25, 56, 57, 57, 67, 67, 94, 129, 129, 135, 145, 145, 147, 303, 683, 683, 850, 1071, 1425, 1425], "ζ = 3/8*": [36, 36, 58, 58, 63, 63, 77, 98, 129, 129, 135, 147, 147, 166, 318, 683, 683, 851, 1071, 1425, 1425], "ζ = 1/2": [45, 45, 51, 51, 64, 64, 87, 96, 129, 129, 135, 148, 148, 171, 324, 683, 683, 851, 1071, 1425, 1425]}}, "density_of_states": {"bin_width_cm-1": 100, "percent_of_modes": [30, 35, 4, 1, 0, 0, 6, 3, 5, 0, 5, 0, 0, 0, 10], "percent_imaginary": 1.7}, "mean_frequency_cm-1": null, "zero_point_energy_meV_per_atom": null, "vibrational_entropy_J_per_K_mol_atoms": null, "isochoric_heat_capacity_J_per_K_mol_atoms": null}, "measured": ["Measured: highest zone-centre phonon 1407 cm⁻¹ (vibrational spectroscopy)."], "ground_state": {"method": "r²SCAN", "program": "our DFT code", "energy_above_hull_meV_per_atom": 0, "magnetic_order": "none"}, "notes_on_the_results": {"notes": ["There are imaginary modes at 3 of the 6 wavevectors that were calculated. The lowest calculated mode is 98i cm⁻¹ at Γ. It has 92% of its kinetic energy on F, and moves the atoms mostly along c. F moves furthest. So the crystal would distort at 0 K, unless zero-point motion prevents it. Heat can make such a structure stable, which harmonic phonons can't show.", "The sums over the modes don't count as values, since they need every mode to be real. With every imaginary mode, which is 1.7% of all, taken as a real one of the same size, the sums over the zone give a mean frequency of 376 cm⁻¹, a zero-point energy of 69.9 meV per atom, and at 298 K an entropy of 32.0 and a heat capacity of 18.9 J/(K·mol of atoms). The lowest gap in the spectrum runs from 324 to 683 cm⁻¹."]}, "run_times": {"this_property": ["Our DFT code, r²SCAN single point, 11 runs (7 atoms, 288 k-points): 12 to 25 s each on 4 vCPUs (AMD EPYC), summing to 4.2 min.", "Our DFT code, r²SCAN single point, 28 runs: from 11 s (14 atoms, 144 k-points) to 24 s (28 atoms, 72 k-points) on 16 vCPUs (AMD EPYC), summing to 7.9 min.", "Our DFT code, r²SCAN DFPT permittivity and Born charges with their ground state (7 atoms, 5×5×5 k-mesh, further k-points of its own for the field's response): 32 s on 4 vCPUs (AMD EPYC).", "phonopy, phonon spectrum and thermal properties from given force constants (7 atoms): 2 s on 4 vCPUs (Intel Xeon).", "phonopy, phonon density of states from given force constants (7 atoms): 1 s on 4 vCPUs (Intel Xeon).", "phonopy, phonon dispersion from given force constants (7 atoms): 1 s on 4 vCPUs (Intel Xeon).", "Together these used 2.4 vCPU-hours."]}}